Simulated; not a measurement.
{"formula": "BiCuPdSe3", "space_group": "P2_12_12_1", "property": "point defect", "of": {"defect": "Pd on Bi's site"}, "method": {"name": "r²SCAN supercell at one k-point, searched from several starting structures in PBEsol, corrected for its size, and set against HSE06's band edges", "program": "VASP 6.6.1, with our DFT code for the band edges and the permittivity, and pydefect 0.10.1 for the correction"}, "notes": ["Charges from +1 to −3 were calculated, in a supercell of 48 atoms whose images lie 9.5 Å apart. There, at one mean-value k-point, away from Γ, VASP relaxed 23 defect structures with PBEsol, and then, with r²SCAN, the best at each charge that the defect held. A relaxation stops, often at its first step in the second functional, once it is predicted to gain under 4 meV more in the first or 8 meV in the second, and that gain is counted. One that runs out of steps may have up to 50 meV left. The size correction (after Kumagai and Oba) uses a static permittivity of 29 to 35 by axis, from our DFT code's perturbation theory with r²SCAN. That functional gives this crystal a direct gap of only 0.53 eV, so the permittivity is a rough one, from a coarse k-mesh that avoids the points of high symmetry.", "Where Pd has a partly filled d or f shell, its levels are less sure, since r²SCAN misplaces such a shell. This method has missed carriers that trap themselves on low-spin Co in its oxides, so it may miss one on Pd here, and a level near a band edge may in truth be deeper.", "The remaining notes are on the crystal's structure and ground state.", "r²SCAN puts Cu's and Ag's filled d levels too high, so such a compound's gap is typically 0.6 to 1.1 eV too narrow, and can close."], "caution": "Some of these results are doubtful; see the notes after them.", "values": {"host_band_gap_eV": 1.0, "stable_charges": [0, -1], "further_charges_may_be_stable": true, "transition_levels": [{"charges": "0/-1", "above_valence_band_eV": 0.84, "below_conduction_band_eV": 0.16}], "formation_energy_with_fermi_level_at_valence_band_top_eV": {"0": 1.07, "-1": 1.92, "-2": 3.04, "-3": 4.28}, "formation_energy_with_fermi_level_in_mid_gap_eV": null, "growth_for_these_energies": {"favours_the_defect": "most", "chemical_potentials_from_elements_at_0_K_eV": {"Pd": -0.52, "Bi": -0.77}, "in_equilibrium_with": ["solid PdSe from the Materials Project", "solid CuSe from our own calculations"]}, "opposite_growth": {"chemical_potentials_from_elements_at_0_K_eV": {"Pd": -0.39, "Bi": -0.33}, "in_equilibrium_with": ["elemental Cu", "solid Bi₂Se₃ from the Materials Project"], "adds_to_formation_energy_eV": 0.32}, "unpaired_electrons": {"0": 1, "-1": 2}}, "structure": {"cell": {"a": 5.125, "b": 8.054, "c": 13.437}, "sites": [["Bi", "4a", 0.0879, 0.1216, 0.1326], ["Cu", "4a", 0.0301, 0.1147, 0.4393], ["Pd", "4a", 0.0068, 0.6342, 0.7503], ["Se", "4a", 0.2284, 0.1331, 0.9124], ["Se", "4a", 0.2331, 0.6331, 0.9142], ["Se", "4a", 0.2463, 0.3822, 0.7026]], "relaxed_in": "r²SCAN", "starting_structure": "a measured one from the Crystallography Open Database"}, "ground_state": {"method": "r²SCAN", "program": "our DFT code", "energy_above_hull_meV_per_atom": 0, "magnetic_order": "none"}, "notes_on_the_results": {"notes": ["Aligned by the mean electrostatic potential, HSE06's valence-band top lies 0.43 eV below r²SCAN's, and its conduction-band bottom 0.09 eV above r²SCAN's, whose gap is 0.48 eV with the supercell's settings. These values leave out spin–orbit coupling, which narrows the ground state's gap by 0.09 eV. Unless it is said below, a deep level stays put while those edges move, so its depth changes by that edge's shift.", "It isn't clear whether one of its orbitals shifts with a band edge from r²SCAN to HSE06, which leaves its donor level (between 0.49 and 1.00 eV below the conduction-band bottom) unsettled.", "At a charge of −1, with two unpaired electrons and 36% of the atoms' spin on one Pd, it has 4 Se at 2.48 to 2.67 Å, where Bi had 4 Se at 2.77 to 3.05 Å and 2 Pd at 3.27 to 3.37 Å (of which 2 Pd are now 4.03 to 4.07 Å away), and lies 0.8 Å off the site. At a charge of 0, with one unpaired electron and 53% of the atoms' spin on one Pd, two Se and one Cu, it has 4 Se at 2.44 to 2.56 Å, where Bi had 4 Se at 2.77 to 3.05 Å and 2 Pd at 3.27 to 3.37 Å (of which 2 Pd are now 4.17 to 4.25 Å away), and lies 1.0 Å off the site. At a charge of +1, it has 4 Se at 2.44 to 2.54 Å, where Bi had 4 Se at 2.77 to 3.05 Å and 2 Pd at 3.27 to 3.37 Å (of which 2 Pd are now 4.13 to 4.18 Å away), and lies 0.9 Å off the site.", "At a charge of 0 the defect can capture a hole from the valence-band top, which frees 0.52 eV. Its luminescence isn't settled, since its level (+1/0) turns on whether one of its orbitals moves with a band edge, which is in doubt, so these numbers are only for information. The atoms then move, by 1.9 amu^½ Å in mass-weighted distance, and give 0.06 eV to phonons, so the emission peaks at 0.45 eV. Of that relaxation, 0.03 eV is the correction for the cell's size, mostly for the ions' polarisation beyond it. The motion and its forces are only those within the cell. They relax too little within the cell for the phonons' energy to be told from noise, but by a classical estimate the band is 0.13 eV wide at half its height at 300 K. As it came, that energy is 15 meV, for a Huang–Rhys factor of 4.1, which is only for information. The two states' parabolas cross 0.83 eV up, which is the classical barrier to capture without light. Any error in HSE06's gap passes into these energies.", "The energy at a charge of +1 turns on whether one of its orbitals shifts with a band edge from r²SCAN to HSE06, so neither that nor its levels are settled. Whether a charge more positive than 0 is stable isn't known, since that turns on an energy that this method can't give.", "These numbers aren't settled, and are only for information. With the Fermi level at the valence-band top, the formation energy came out at 0.56 eV at a charge of +1. Counted from the valence-band top, the runs put the level (+1/0) at 0.52 eV. In mid-gap the formation energy came out at 1.06 eV.", "At a charge of −2 and −3, where it isn't stable, the last carriers may be the band's own, which only so small a cell holds near the defect. Each charge's spin was chosen at a k-point that splits degenerate levels, and in PBEsol unless another came close there, so a higher one may be the true one. Only the nearest neighbours are listed, so longer bonds may be left out.", "The remaining notes are on the crystal's structure and ground state.", "The ground state's band edges weren't searched for again with spin–orbit coupling, so its gap with that may be too wide."], "on_the_method": {"known_error": "This sort of defect wasn't checked systematically, but donors' levels deeper than 0.1 eV were 0.4 eV from measured ones on average, and anion vacancies' 0.6 eV; formation energies were 0.5 eV off for Schottky and Frenkel pairs, nearly all in halides, and a like calculation of neutral oxygen vacancies was 0.8 eV off."}}, "run_times": {"this_property": ["Our DFT code, HSE06 single point with band energies (24 atoms, 30 k-points, bands at 9 k-points): 12 min on 32 vCPUs (AMD EPYC).", "Our DFT code, r²SCAN single point with band energies (24 atoms, 54 k-points, bands at 4 k-points): 23 s on 16 vCPUs (AMD EPYC).", "Our DFT code, r²SCAN DFPT permittivity and Born charges with their ground state (24 atoms, 30 k-points): 36 min on 16 vCPUs (AMD EPYC).", "Our DFT code, r²SCAN DFPT Γ-point phonons with their ground state (24 atoms, 30 k-points): 6.2 h on 16 vCPUs (AMD EPYC).", "pydefect, finite-size charge corrections, 26 runs: 2 to 3 s each on 4 vCPUs, summing to 58 s.", "Its runs, timed or not, include those on the perfect crystal, and any on an element, but not those behind its hull of competing phases."]}}